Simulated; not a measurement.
{"formula": "Ag6AtCl5", "space_group": "C2/m", "property": "refractive index and optical absorption", "method": {"name": "r²SCAN by independent particles, moved to HSE06's gap, without excitons, local fields, phonons or spin–orbit coupling", "program": "dft", "known_error": "In our tests on 54 crystals with direct gaps over 1.2 eV, it missed the refractive index measured below the gap by 3% on average, while Abbe numbers were about a quarter too high, and absorption near the edge was often only half the measured."}, "notes": ["If p, d or f levels of At form a band edge, spin–orbit coupling mixes them, which can brighten a weak or forbidden transition, though not one that parity forbids, and can shrink the spread between polarisations.", "The onsets share the error of HSE06's gap. We have no test against measurement on compounds of Po or At, and in our tests on 56 of Tl, Pb or Bi, HSE06 without spin–orbit coupling missed the measured gap by 0.5 eV on average, and was usually too wide.", "The remaining notes are on the crystal's structure and ground state.", "Nearly all the compounds of At from which the hull is built are copies of like elements' compounds, so a missing competing phase is likelier than usual.", "Spin–orbit coupling, left out unless a result names it, is strong in At. In our r²SCAN tests it raised four astatides' formation energies by 0.2 eV per At atom, lowered KAtF₄'s by as much, and narrowed the astatides' gaps by up to 0.9 eV.", "r²SCAN puts Cu's and Ag's filled d levels too high, so such a compound's gap is typically 1 to 2 eV too narrow, and can close.", "With spin–orbit coupling a gap in r²SCAN is usually too narrow, so it needn't be nearer the real one than the gap without."], "caution": "Some of these results are doubtful; see the notes after them.", "structure": {"cell": {"a": 6.975, "b": 12.049, "c": 6.948, "beta": 109.34}, "sites": [["Ag", "4i", 0.2684, 0, 0.7386], ["Ag", "8j", 0.2364, 0.3217, 0.7436], ["At", "2a", 0, 0, 0], ["Cl", "2d", 0, 0.5, 0.5], ["Cl", "4g", 0, 0.3348, 0], ["Cl", "4h", 0, 0.169, 0.5]], "relaxed_in": "r²SCAN", "starting_structure": "a guess, made by putting other elements into another crystal's structure, with its cell estimated from like compounds, by learned potentials and a fit to DFT's volumes"}, "values": {"refractive_index_at_long_wavelengths": 2.21, "electronic_permittivity": 4.86, "refractive_index_at_589_nm": 2.31, "birefringence_at_long_wavelengths": 0.006, "birefringence_at_589_nm": 0.009, "abbe_number": null, "onset_of_direct_absorption_at_1_per_μm_eV": 3.15, "onset_above_band_gap_eV": 1.33, "onset_of_direct_absorption_at_10_per_μm_eV": 4.05, "direct_absorption_at_589_nm_per_μm": 0.2, "efficiency_of_an_ideal_solar_cell_0.5_μm_thick_by_direct_absorption_percent": 7.6}, "ground_state": {"method": "r²SCAN", "program": "dft", "energy_above_hull_meV_per_atom": 21, "magnetic_order": "none"}, "notes_on_the_results": {"notes": ["Every transition is moved up by 0.74 eV, which makes the least direct gap 1.95 eV, as in HSE06. The band gap in HSE06 is 1.83 eV, and without phonons nothing is absorbed between the two.", "The transition across r²SCAN's least direct gap, at Γ, is weak: its Kane energy 2|p|²/m is 0.11 eV, as a mean over polarisations. The first transition at that point whose mean Kane energy is 1 eV or more lies 2.13 eV higher.", "Direct absorption that is under 1 per μm, but can still matter in a thick piece, begins at the least direct gap of 1.95 eV.", "Some polarisation reaches 1 per μm at 2.83 eV, and at 3.23 eV all of them do, a spread of 0.40 eV. The first polarisation lies at 30° from c and the last along b, 90° apart.", "Up to 9 eV, the mean ε₂, smoothed by 0.1 eV, has a peak of 7.5 at 5.6 eV.", "Light of 589 nm lies above the direct gap, so the index there is the real part of a complex one, which we haven't tested and which can change fast with the wavelength. The mean index rises by 0.0737 from 656 to 486 nm, for an Abbe number of 17.8, which doesn't count, since the crystal absorbs at or near those wavelengths.", "Sunlight (AM1.5G) offers 18.9 mA/cm² above the band gap of 1.83 eV, of which a film 500 nm thick on a mirror, with no reflection at its front, absorbs 5.5 by direct transitions. With only the radiative loss of a perfect absorber with that gap, a film's efficiency would be 7.6%.", "Spin–orbit coupling, which is left out, narrows the least direct gap by 0.31 eV, and may move the onsets by as much. The absorption at 589 nm could then be much stronger. A solar cell's efficiency could be far from this one."]}, "run_times": {"this_property": ["HSE06 single point with band energies (12 atoms, 4×4×4 k-mesh, bands at 2 k-points): 30 s on 16 vCPUs (AMD EPYC).", "r²SCAN single point with independent-particle optics, 2 runs (12 atoms, 4×4×4 k-mesh): 52 s (1 k-point for the optics, 18 empty bands) and 16 min (52 empty bands, k·p interpolation between the k-points) on 4 vCPUs (Intel Xeon).", "Together these used 77 vCPU-minutes."]}}